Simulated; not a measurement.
{"formula": "YbAl2", "space_group": "Fd-3m", "property": "relaxed structure and ground state", "method": {"name": "PBEsol", "program": "VASP 6.6.1", "in_general": "The crystal is relaxed with density functional theory in VASP, a plane-wave PAW code, using PBEsol, a GGA functional, with spin. DFT starts from a learned potential's guess (PET-MAD or PET-OMat) where that lies near the starting structure, and from the starting structure too where the guess goes far. A few collinear magnetic orders are tried wherever a moment survives, and the relaxation keeps the starting symmetry unless such an order lowers it. All this is at 0 K, for perfectly ordered crystals, without zero-point energy, spin–orbit coupling, a Hubbard U or long-range dispersion forces. VASP gives the energies, forces and stresses, and our own optimiser moves the atoms and the cell, with the stress corrected for the finite cutoff."}, "notes": ["Yb's 4f electrons are in the valence. Functionals often place such levels poorly, and we haven't tested PBEsol on them."], "structure": {"origin_choice": 2, "cell": {"a": 7.787}, "sites": [["Yb", "8a", 0.125, 0.125, 0.125], ["Al", "16d", 0.5, 0.5, 0.5]], "relaxed_in": "PBEsol", "starting_structure": "a calculated one from the Materials Project", "before_relaxation": {"space_group": "Fd-3m", "origin_choice": 2, "cell": {"a": 7.973}, "sites": [["Yb", "8a", 0.125, 0.125, 0.125], ["Al", "16d", 0.5, 0.5, 0.5]]}}, "values": {"volume_Å3_per_atom": 19.67, "density_g_per_cm3": 6.39, "formation_energy_eV_per_atom": -0.445, "band_gap_eV": 0.0, "magnetic_order": "none"}, "notes_on_the_results": {"notes": ["Relaxed YbAl₂: space group Fd-3m, 6 atoms in the primitive cell, 19.67 Å³ per atom, 6.39 g/cm³", "Neighbours: Yb has 12 Al at 3.23 Å and 4 Yb at 3.37 Å. Al has 6 Al at 2.75 Å and 6 Yb at 3.23 Å [icosahedron].", "Formation energy: −0.445 eV per atom, from fcc Yb (space group Fm-3m) and fcc Al (space group Fm-3m).", "Magnetism: no moments. No lower state came from starting with parallel spins.", "Band gap (PBEsol): none, so it is a metal. The density of states at the Fermi level, averaged over about 0.1 eV, is 0.95 per eV per atom."]}, "run_times": {"this_calculation": ["VASP, PBEsol single point, 4 runs (6 atoms): from 28 s (6×6×6 k-mesh, light settings) to 40 s (6×6×6 k-mesh, spin-polarised, light settings) on 16 vCPUs (AMD EPYC), summing to 2.1 min.", "The learned potential PET-OMat, finite-difference Hessian to precondition DFT's relaxation (6 atoms): 9 s on 4 vCPUs (AMD EPYC).", "VASP, PBEsol relaxation (6 atoms, 6×6×6 k-mesh, 4 steps): 81 s on 16 vCPUs (AMD EPYC).", "VASP, PBEsol single point with band energies (6 atoms, 7×7×7 k-mesh, bands at 45 k-points): 42 s on 16 vCPUs (AMD EPYC).", "Together these used 67 vCPU-minutes."]}}